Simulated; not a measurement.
{"material": "Mn₅Ge₃ on AlGaN₂(10-10)", "family": "contacts to nitride semiconductors", "design": {"semiconductor": "AlGaN2", "face": "(10-10)", "contact": "Mn5Ge3"}, "method": "Our DFT code. The contact is strained by up to 7% to fit the semiconductor's face, in up to eight orientations. For each, the learned potential PET-MAD searches where the two crystals end and how their outer atoms lie. Cells are ranked by its interface energy plus its energy for straining 1 nm of the contact. The lowest four, of those within 0.4 J/m² of the lowest, are relaxed in r²SCAN with PAW at 480 eV. Each alternates semiconductor and contact, with no vacuum and two interfaces, which are searched separately. Unless the face is polar, its barrier is the mean of the two. The electrostatic potential in the semiconductor's middle places the bulk's HSE06 band edges against r²SCAN's Fermi level, and the result is the mean over the cells. A cell's k-mesh is shifted to leave out the zone's centre and its other high-symmetry points, so that r²SCAN's narrow gap holds the Fermi level back less. VASP supplied the edges' small steps from the k-mesh to the true extrema, and the valence edge's rise by spin–orbit coupling.", "check_against_measurements": {"summary": "This method failed its comparison with measurements on such contacts. Against published electron barriers of 13 contacts on GaN and AlN, it was 1.16 eV off (root mean square), though studies of n-type and p-type layers differ by more than that among themselves. Within one study, the difference between two contacts was 1.00 eV off, which is worse than the 0.42 eV of predicting none. AlGaN₂, BN, most compounds and interface energies are unchecked. That comparison came before the search was made to favour stoichiometric faces, and a rerun of most of its cases was still worse than predicting none. The calculated gaps of GaN and AlN are 3.15 and 5.61 eV, against a measured 3.43 (Liu et al., MRS Proceedings) and 6.02 (Physical Review B 82, 075208, 2010). So these values are this method's, and aren't known to be a real contact's.", "properties": {}}, "no_result": "1 of its 1 cells gave no result, as their electrons didn't reach self-consistency, their distances or energies were impossible, or their runs were lost.", "run_times": ["structure search with the learned potential PET-MAD (192 atoms): 713 s on 16 vCPUs (Intel Xeon)."]}